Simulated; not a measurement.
{"formula": "BN", "space_group": "Fmm2", "property": "a calculation that gave no result", "of": {"calculation": "a search for hops in a learned potential", "settings": {"ion": "N", "by": "interstitial"}}, "method": {"name": "a search for hops in a learned potential, for the crystal as relaxed in r²SCAN+rVV10", "program": "UPET 0.3.1, and the DFT code"}, "notes": ["The remaining notes are on the crystal's structure and ground state.", "The gap in r²SCAN+rVV10 is typically 20 to 30% too narrow, by our tests."], "structure": {"cell": {"a": 2.502, "b": 6.587, "c": 4.327}, "sites": [["B", "4a", 0, 0, 0], ["N", "4a", 0, 0, 0.3335]], "relaxed_in": "r²SCAN+rVV10", "starting_structure": "a calculated one from the Materials Project"}, "ground_state": {"method": "r²SCAN+rVV10", "program": "dft", "energy_above_hull_meV_per_atom": 0, "magnetic_order": "none"}, "notes_on_the_results": {"notes": ["No barrier is given for interstitial N, since the search in the learned potential failed to reach the saddle of a hop that may decide the barrier, and a second search, in PET-OMat, gave no sound path either. So DFT had no sound path to calculate. The search ran in the learned potential PET-MAD, in a supercell of 64 atoms that repeats every 8.7 Å, with the crystal's lattice held. The interstitial's forms were then relaxed again in a cell of 256 atoms (13.2 Å), whose energies are given. The potential has no notion of charge. In PET-MAD the perfect supercell is slightly unstable: relaxed from small random shifts, its atoms end up to 0.36 Å from their sites, and its energy falls by 2.0 meV per atom, or 0.13 eV in all. The hops are those of the distorted supercell, with one of each kind standing for the rest. The interstitial can rest in several forms. Form A is a pair of N atoms 1.61 Å apart that share one N site. Form B, which is 0.61 eV higher, is at (0.33, 0.32, 0.36), with 3 B at 1.57 to 1.72 Å and 1 N at 1.62 Å. Form C, which is 0.62 eV higher, is at (0.00, 0.32, 0.03), with 3 B at 1.58 to 1.72 Å and 1 N at 1.62 Å. Halfway along, and roughly relaxed by the potential in the smaller cell, one hop whose saddle wasn't reached lies at 0.12 eV (though its saddle is probably over 0.62). The search broke down there, so that is no result. The search was then repeated with PET-OMat as the potential. As the potential relaxes them, without DFT, the hops that it followed to a saddle cross the crystal in the ab plane at 1.27 eV, which is at best an upper limit. That figure doesn't count as a value. Halfway along, and roughly relaxed by the potential in the smaller cell, one hop whose saddle wasn't reached lies at 0.09 eV (though its saddle is probably over 0.58). The search broke down there, so that is no result. Its band had its highest image at 17.79 eV when given up, which is no result either. Every barrier, place, length and energy here, but the perfect crystal's, comes from structures that the learned potential relaxed and DFT didn't. Fixed settings of the search for hops, unless a run says otherwise: BFGS relaxes the defect's forms to 0.015 eV/Å or for 150 steps, whichever comes first. Each hop is first relaxed halfway along, in up to 5 of the roomiest ways past the atoms in between. Only hops that may bear on a barrier, and a few more, get a band, by one of those ways. Another way gets one only if its middle lies below that band's top, so a lower way can be missed. A band starts with 5 to 9 images between its ends, and has springs of 1 eV/Å² and the improved tangent. FIRE moves it to 0.3 eV/Å or for 25 steps, and then, with its top image climbing and looser limits for the others, to 0.04 eV/Å or for 80 steps. A band that passes a resting place is split there. A top image that hasn't settled is then moved on its own, by BFGS. A hop is given up if its ends relax to other places, if over 0.12 eV/Å is left on its top image, or if an atom jumps over 2.2 Å between images. In a larger cell BFGS relaxes each form and saddle to 0.01 eV/Å or for 110 steps, with a saddle kept from moving along its band. Any band still running 120 minutes into the search is stopped, and so is any relaxation at 180 minutes. Within one search, any second potential only recalculates the energies, with no atom moved, and its figures aren't given here."]}, "run_times": {"this_calculation": ["The learned potential PET-MAD, relaxations and nudged elastic bands for an interstitial's hops, then single points of the smaller cell in PET-OMat (65 atoms, minima and saddles relaxed again with 257 atoms): 31 min on 16 vCPUs (AMD EPYC).", "The learned potential PET-OMat, relaxations and nudged elastic bands for an interstitial's hops, then single points of the smaller cell in PET-MAD (65 atoms, at least 5 paths, minima and saddles relaxed again with 257 atoms): 31 min on 16 vCPUs (AMD EPYC).", "Together these used 17 vCPU-hours."]}}